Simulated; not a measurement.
{"material": "amorphous SiO₂/largely crystalline HfO₂ with an oxide layer of 75% Ca and 25% Ti", "family": "dipole layers between amorphous silica and largely crystalline hafnia", "design": {"dopant": "Ti", "codopant": "Ca", "share": 75}, "added_cations_1e14_per_cm2": {"Ca": 5.44, "Ti": 1.81}, "method": "Learned potentials made this structure. NEP89 quenched the two films, and PET-MAD relaxed them, and then, with every mass set to 25 u, melted the middle of the stack at 5000 K, held it at 3200 K for 4.5 ps, cooled it to 1400 K in 9 ps and then to 100 K, and relaxed it. r²SCAN at 500 eV (PAW, Γ point, dipole correction) then relaxed it for up to 12 steps, towards 0.12 eV/Å. Atoms tagged 0 stayed where the potentials put them, and those tagged 2 moved as one body. The undoped stacks' and crystalline oxides' values were calculated beforehand in the DFT code, with the same PAW files. A threshold shift is the vacuum step of a blank, which is the same stack with a layer of HfO₂, less this stack's.", "check_against_measurements": "This method missed its check: for six elements, differences between mean shifts were 0.32 V off, where 0.25 was allowed and predicting no change gives 0.44. That supports a large change's direction, and not its size. The other quantities are unchecked. No measured shift was compared for Ca. Measured with Ti alone, in other stacks: about +0.25 V for 1 nm of its oxide (Maeng et al., Applied Physics Letters 96, 082905, 2010).", "limits": "There is no silicon channel, gate metal or fixed charge, and the layer was put at the interface by hand. The potentials have no explicit long-range electrostatics. PET-MAD's energies favour large dipoles more than r²SCAN's do, so it probably exaggerates differences between layers. The slab's free faces can set its gap. The melt's height is fixed by an assumed volume for each oxide, which the added thickness mostly repeats.", "note": "This is one small glass. Its step scatters from glass to glass by 0.6 to 1.2 V, depending on the layer, so only the mean of many is a prediction. A state's shares are as the DFT code divides it among the atoms, and another division would give other shares.", "zero_of_the_shifts": "The blank only adds HfO₂ to HfO₂, which should shift nothing, yet its vacuum step lies 0.26 ± 0.05 V from that of the stack with no layer, for an unknown cause. So the zero of these shifts is unsure by about that much, and those from the blank were mostly more negative than the measured ones.", "threshold_shift_of_all_cells_V": {"mean": -0.563, "standard_error": 0.072, "cells": 128, "mean_from_the_stack_with_no_layer": -0.298}, "r2SCAN": {"vacuum_step_hafnia_less_silica_eV": -0.461, "slab_gap_eV": 3.472, "highest_filled_state_shares": {"Si": 0.04, "O": 0.94, "Hf": 0.0, "Ti": 0.01, "Ca": 0.01}, "lowest_empty_state_shares": {"Si": 0.01, "O": 0.21, "Hf": 0.01, "Ti": 0.76, "Ca": 0.01}, "threshold_shift_V": -1.561, "largest_force_left_eV_per_angstrom": 0.079, "dopants": {"Ca": {"effective_coordination_number": 4.52, "oxygen_bond_angstrom": 2.296, "share_of_its_oxygens_on_Si": 0.64, "share_of_its_oxygens_on_Hf": 0.56}, "Ti": {"effective_coordination_number": 4.73, "oxygen_bond_angstrom": 1.884, "share_of_its_oxygens_on_Si": 0.67, "share_of_its_oxygens_on_Hf": 0.33}}, "Si_O_Si_bridges": 38, "oxygens_on_one_Si": 20, "O_O_bonds": 0}, "structure_from_the_learned_potentials": {"cell_angstrom": [10.5, 10.5, 29.0], "elements": "Si O Si O Si O Si Si O O O Si O Si O O O Si O O O O Si O Si O O O O Si O O O O O O Si Si Si Si Si O O O O O Si O O O O O O O O O Si O O O Si Si O O O Si O Si O O Si Si O O Hf Hf O O Hf O Hf O O O O Hf Hf O Hf O Hf O O Hf O O O O O Hf O Hf O O O O Hf O O O O Hf O O Hf O O Hf Hf O O Hf O Hf Hf O Hf O O O Hf O O O Hf O O O O O O Hf Hf O O Ti O O O O O Ca Ca Ca O O Ca Ca Ti O Ca O", "tags": "010100001111110111111101100110010010111010000111100000100001010011010010121221122121122112221112211121211111221211112211122212121221221222121222111111111111111111", "positions_angstrom": [[3.743, 9.258, 7.47], [2.105, 5.234, 12.014], [0.996, 9.025, 6.628], [4.654, 0.488, 10.388], [5.669, 6.847, 7.636], [3.729, 0.395, 7.683], [1.188, 6.043, 6.309], [9.689, 3.949, 6.078], [7.657, 0.145, 15.696], [3.731, 8.543, 12.427], [6.8, 3.919, 13.272], [8.761, 1.128, 9.542], [1.587, 7.022, 10.059], [2.597, 4.6, 13.413], [6.398, 7.084, 9.061], [4.251, 4.754, 13.244], [2.243, 2.997, 13.367], [5.299, 3.493, 13.031], [0.284, 4.808, 10.187], [8.892, 10.33, 10.441], [5.169, 2.959, 11.403], [0.365, 1.904, 11.868], [3.985, 4.706, 6.43], [9.196, 9.108, 12.873], [1.931, 1.917, 12.145], [5.349, 4.508, 5.505], [6.988, 3.467, 7.338], [8.779, 2.474, 10.46], [2.507, 0.502, 12.692], [10.188, 5.199, 8.743], [9.614, 4.097, 7.705], [0.078, 6.818, 12.136], [8.946, 6.193, 9.028], [3.477, 3.138, 6.669], [3.838, 1.389, 17.586], [4.702, 2.614, 8.75], [5.032, 9.211, 16.179], [5.961, 5.031, 16.575], [4.269, 1.994, 10.353], [4.295, 1.884, 7.366], [9.341, 2.463, 12.099], [2.595, 9.152, 6.321], [4.532, 5.652, 7.681], [8.241, 4.316, 5.372], [0.747, 9.041, 8.239], [2.731, 2.336, 10.774], [0.973, 5.965, 11.141], [8.103, 7.968, 10.752], [9.36, 4.003, 12.592], [8.18, 1.117, 6.334], [0.695, 7.567, 5.962], [9.844, 1.242, 8.343], [0.072, 10.287, 6.14], [0.232, 5.026, 5.491], [1.647, 9.422, 10.889], [2.716, 5.594, 5.905], [6.854, 4.629, 6.187], [5.634, 1.477, 6.554], [7.288, 1.22, 8.745], [8.405, 1.506, 12.9], [9.772, 1.103, 6.692], [8.228, 9.352, 11.595], [5.046, 8.304, 7.133], [3.22, 8.6, 8.863], [7.167, 5.441, 10.864], [7.713, 6.623, 10.003], [6.85, 6.189, 6.697], [1.7, 8.536, 9.535], [0.929, 5.877, 7.92], [10.278, 2.436, 5.894], [2.36, 9.385, 12.415], [7.044, 1.832, 7.249], [9.592, 1.449, 19.985], [3.024, 3.06, 21.615], [8.168, 0.881, 17.301], [1.775, 6.552, 23.201], [5.878, 4.807, 23.625], [10.242, 0.916, 17.273], [3.278, 10.352, 19.065], [0.628, 4.803, 23.628], [1.775, 3.054, 23.201], [8.738, 2.943, 17.634], [8.273, 3.054, 21.616], [1.653, 9.482, 17.959], [4.474, 1.264, 20.003], [9.687, 8.302, 22.097], [7.025, 3.055, 23.202], [8.964, 6.62, 18.052], [5.038, 2.783, 18.645], [0.63, 8.303, 23.622], [4.437, 8.306, 22.097], [5.552, 10.056, 21.812], [5.81, 3.43, 16.939], [3.5, 1.613, 15.539], [4.814, 2.311, 14.025], [0.63, 1.305, 23.624], [8.272, 6.558, 21.615], [10.321, 8.256, 15.525], [8.959, 6.42, 14.132], [2.6, 5.0, 16.909], [3.071, 4.808, 23.574], [7.489, 6.132, 19.394], [0.301, 6.551, 21.812], [4.818, 0.095, 15.361], [4.446, 8.907, 19.917], [6.368, 6.058, 17.78], [6.383, 9.716, 19.544], [10.385, 8.245, 19.838], [0.303, 3.055, 21.811], [3.021, 10.054, 21.614], [5.988, 8.177, 15.417], [9.688, 4.803, 22.098], [2.141, 3.117, 16.2], [6.601, 4.195, 19.607], [1.602, 9.102, 15.94], [5.478, 9.622, 17.721], [8.322, 1.308, 23.573], [1.774, 10.053, 23.199], [10.498, 10.211, 19.076], [3.512, 4.094, 18.623], [0.719, 4.256, 18.049], [9.688, 1.305, 22.098], [5.879, 1.305, 23.627], [7.023, 6.556, 23.2], [8.237, 2.986, 19.543], [3.072, 8.305, 23.572], [0.152, 6.415, 18.924], [3.072, 1.306, 23.567], [6.973, 7.947, 19.853], [8.319, 4.806, 23.57], [4.437, 4.806, 22.098], [9.369, 4.868, 19.958], [8.323, 8.305, 23.574], [8.272, 10.056, 21.616], [0.081, 2.919, 16.662], [5.551, 3.055, 21.813], [3.022, 6.555, 21.615], [5.88, 8.308, 23.624], [6.86, 1.502, 18.936], [0.299, 10.054, 21.812], [4.436, 5.479, 16.17], [4.44, 1.305, 22.096], [7.026, 10.055, 23.203], [5.551, 6.557, 21.81], [7.096, 5.284, 15.47], [10.167, 7.811, 13.641], [1.608, 6.616, 17.61], [3.526, 8.469, 16.052], [6.759, 9.731, 12.055], [1.951, 0.447, 15.432], [1.632, 0.809, 19.67], [5.158, 8.95, 10.766], [4.319, 7.01, 14.321], [6.628, 0.623, 13.838], [1.473, 8.734, 13.65], [9.586, 3.725, 15.224], [1.706, 2.998, 19.749], [6.832, 3.59, 9.975], [8.429, 4.648, 14.08], [8.405, 9.848, 18.546], [8.026, 7.439, 16.057], [2.227, 5.419, 14.747]]}, "structure_after_r2SCAN": {"cell_angstrom": [10.5, 10.5, 29.0], "elements": "Si O Si O Si O Si Si O O O Si O Si O O O Si O O O O Si O Si O O O O Si O O O O O O Si Si Si Si Si O O O O O Si O O O O O O O O O Si O O O Si Si O O O Si O Si O O Si Si O O Hf Hf O O Hf O Hf O O O O Hf Hf O Hf O Hf O O Hf O O O O O Hf O Hf O O O O Hf O O O O Hf O O Hf O O Hf Hf O O Hf O Hf Hf O Hf O O O Hf O O O Hf O O O O O O Hf Hf O O Ti O O O O O Ca Ca Ca O O Ca Ca Ti O Ca O", "tags": "010100001111110111111101100110010010111010000111100000100001010011010010121221122121122112221112211121211111221211112211122212121221221222121222111111111111111111", "positions_angstrom": [[3.743, 9.258, 7.47], [2.216, 5.194, 11.838], [0.996, 9.025, 6.628], [4.695, 0.431, 10.299], [5.669, 6.847, 7.636], [3.729, 0.395, 7.683], [1.188, 6.043, 6.309], [9.689, 3.949, 6.078], [7.607, -0.155, 15.518], [3.723, 8.49, 12.298], [6.819, 3.759, 13.03], [8.757, 1.105, 9.525], [1.597, 7.01, 10.009], [2.611, 4.541, 13.255], [6.398, 7.084, 9.061], [4.268, 4.7, 13.155], [2.264, 2.942, 13.2], [5.278, 3.421, 12.939], [0.31, 4.752, 10.145], [8.924, 10.287, 10.375], [5.082, 2.902, 11.337], [0.368, 1.813, 11.787], [3.985, 4.706, 6.43], [9.248, 9.112, 12.794], [1.932, 1.825, 12.029], [5.349, 4.508, 5.505], [6.988, 3.467, 7.338], [8.768, 2.422, 10.468], [2.536, 0.446, 12.648], [10.188, 5.199, 8.743], [9.614, 4.097, 7.705], [0.095, 6.709, 12.071], [8.946, 6.193, 9.028], [3.477, 3.138, 6.669], [3.735, 1.291, 17.341], [4.702, 2.614, 8.75], [4.954, 9.126, 15.954], [5.85, 4.95, 16.334], [4.255, 1.921, 10.278], [4.295, 1.884, 7.366], [9.371, 2.407, 12.077], [2.595, 9.152, 6.321], [4.532, 5.652, 7.681], [8.241, 4.316, 5.372], [0.747, 9.041, 8.239], [2.689, 2.191, 10.629], [1.015, 5.917, 11.066], [8.099, 7.96, 10.74], [9.385, 3.968, 12.48], [8.18, 1.117, 6.334], [0.695, 7.567, 5.962], [9.844, 1.242, 8.343], [0.072, 10.287, 6.14], [0.232, 5.026, 5.491], [1.598, 9.412, 10.861], [2.716, 5.594, 5.905], [6.854, 4.629, 6.187], [5.634, 1.477, 6.554], [7.288, 1.22, 8.745], [8.499, 1.442, 12.939], [9.772, 1.103, 6.692], [8.25, 9.356, 11.552], [5.046, 8.304, 7.133], [3.22, 8.6, 8.863], [7.148, 5.463, 10.88], [7.711, 6.619, 9.999], [6.85, 6.189, 6.697], [1.698, 8.529, 9.517], [0.929, 5.877, 7.92], [10.278, 2.436, 5.894], [2.358, 9.33, 12.352], [7.044, 1.832, 7.249], [9.487, 1.352, 19.693], [2.906, 2.932, 21.312], [8.116, 0.711, 17.069], [1.658, 6.424, 22.898], [5.761, 4.679, 23.322], [10.177, 0.788, 17.037], [3.181, 10.224, 18.818], [0.511, 4.675, 23.324], [1.658, 2.926, 22.898], [8.643, 2.797, 17.338], [8.156, 2.926, 21.312], [1.552, 9.336, 17.784], [4.422, 1.109, 19.721], [9.569, 8.174, 21.794], [6.908, 2.927, 22.898], [8.849, 6.533, 17.79], [4.957, 2.684, 18.402], [0.513, 8.175, 23.318], [4.32, 8.178, 21.794], [5.435, 9.928, 21.508], [5.712, 3.352, 16.7], [3.389, 1.496, 15.333], [4.799, 2.262, 13.936], [0.513, 1.177, 23.321], [8.155, 6.43, 21.311], [10.243, 8.134, 15.378], [8.806, 6.436, 13.92], [2.5, 4.909, 16.686], [2.954, 4.68, 23.27], [7.382, 6.035, 19.134], [0.184, 6.423, 21.508], [4.73, -0.006, 15.116], [4.338, 8.768, 19.644], [6.273, 5.979, 17.521], [6.283, 9.62, 19.313], [10.274, 8.113, 19.586], [0.186, 2.927, 21.508], [2.904, 9.926, 21.31], [5.873, 8.073, 15.177], [9.57, 4.675, 21.795], [2.045, 3.03, 15.966], [6.48, 4.086, 19.333], [1.528, 8.971, 15.783], [5.405, 9.546, 17.482], [8.205, 1.18, 23.27], [1.656, 9.925, 22.895], [10.415, 10.094, 18.862], [3.423, 3.991, 18.389], [0.623, 4.168, 17.799], [9.57, 1.177, 21.794], [5.762, 1.177, 23.323], [6.906, 6.428, 22.897], [8.134, 2.884, 19.245], [2.955, 8.177, 23.268], [0.037, 6.292, 18.641], [2.954, 1.178, 23.263], [6.857, 7.846, 19.598], [8.202, 4.678, 23.266], [4.32, 4.678, 21.795], [9.249, 4.745, 19.656], [8.205, 8.177, 23.27], [8.154, 9.928, 21.312], [-0.012, 2.826, 16.42], [5.434, 2.927, 21.509], [2.905, 6.427, 21.311], [5.763, 8.18, 23.321], [6.775, 1.394, 18.654], [0.182, 9.926, 21.508], [4.325, 5.401, 15.962], [4.322, 1.177, 21.792], [6.908, 9.927, 22.899], [5.434, 6.429, 21.507], [6.958, 5.208, 15.199], [10.12, 7.734, 13.536], [1.482, 6.537, 17.32], [3.453, 8.384, 15.882], [6.781, 9.764, 11.977], [1.853, 0.319, 15.293], [1.547, 0.713, 19.426], [5.212, 8.901, 10.712], [4.228, 6.95, 14.137], [6.608, 0.619, 13.745], [1.477, 8.633, 13.552], [9.545, 3.809, 15.063], [1.596, 2.883, 19.463], [6.846, 3.56, 10.098], [8.363, 4.646, 13.903], [8.333, 9.721, 18.338], [7.907, 7.45, 15.854], [2.15, 5.37, 14.544]]}, "run_times": ["melt and quench of 2 cells with the learned potential PET-MAD, 64 runs (162 atoms): 3,599 to 6,695 s each on 4 vCPUs (AMD EPYC, Intel Xeon).", "r²SCAN relaxation, 128 runs (162 atoms): 122 to 796 s each on 16 vCPUs (AMD EPYC, Intel Xeon).", "HSE06 single point, 4 runs (162 atoms): 448 to 781 s each on 16 vCPUs (AMD EPYC, Intel Xeon)."]}